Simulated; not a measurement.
{"formula": "CaAu2Ge2", "space_group": "I4/mmm", "property": "shifts of the vibrations at Γ with pressure", "method": {"name": "harmonic modes at Γ, from force constants by perturbation theory in r²SCAN, in cells with 2% less and more volume, with the shape and atoms relaxed", "program": "The DFT code, with our own scripts for the modes and their slopes", "known_error": "In our only test on a metal, Sb, the slope was nearly twice the measured one, while in 14 insulators without moments, half of 62 measured slopes, all under 10 cm⁻¹ per GPa, were met within 0.4."}, "notes": ["A Grüneisen parameter is −d ln ν/d ln V, and a slope is that times the frequency over the bulk modulus, both at zero pressure and 0 K.", "Under 50 cm⁻¹ neither a Grüneisen parameter nor a slope counts as a value, since a small error in the forces can change them much.", "In our tests, two codes' Grüneisen parameters differed by up to 0.15 for lines above 170 cm⁻¹, and mostly by up to 0.4 for those from 90 to 150, and none under 90 was compared. For a line near 90 cm⁻¹ that pressure softens fast, they were −5.9 and −4.4.", "In our tests on 20 non-magnetic metals in r²SCAN, 1.5 times the k-points along each axis changed the highest line's Grüneisen parameter by 3% or less in 18, and by 10 and 14% in the other two.", "The k-points can move a metal's low modes far: in our tests a denser mesh raised one by half in one metal, and made a large imaginary one real in another.", "The values leave out spin–orbit coupling."], "caution": "Some of these results are doubtful; see the notes after them.", "structure": {"cell": {"a": 4.456, "c": 10.295}, "sites": [["Ca", "2a", 0, 0, 0], ["Au", "4d", 0, 0.5, 0.25], ["Ge", "4e", 0, 0, 0.3818]], "relaxed_in": "r²SCAN", "starting_structure": "a measured one from the Crystallography Open Database"}, "values": {"highest_mode_slope_cm-1_per_GPa": 7.6, "highest_mode_gruneisen_parameter": 2.61, "least_gruneisen_parameter_of_modes_from_50_cm-1": 1.62, "modes": [{"frequency_cm-1": 11, "symmetry": "Eg", "allowed_in": "Raman", "gruneisen_parameter": null, "slope_cm-1_per_GPa": null, "kinetic_energy_and_motion": "Au 74%, Ge 26%"}, {"frequency_cm-1": 45, "symmetry": "B1g", "allowed_in": "Raman", "gruneisen_parameter": null, "slope_cm-1_per_GPa": null, "kinetic_energy_and_motion": "Au 100%"}, {"frequency_cm-1": 113, "symmetry": "Eu", "allowed_in": "infrared", "gruneisen_parameter": 2.7, "slope_cm-1_per_GPa": 3.6, "kinetic_energy_and_motion": "Ca 64%, Au 23%"}, {"frequency_cm-1": 133, "symmetry": "A2u", "allowed_in": "infrared", "gruneisen_parameter": 2.6, "slope_cm-1_per_GPa": 4.1, "kinetic_energy_and_motion": "Ca 76%, Au 18%"}, {"frequency_cm-1": 140, "symmetry": "A2u", "allowed_in": "infrared", "gruneisen_parameter": 2.1, "slope_cm-1_per_GPa": 3.5, "kinetic_energy_and_motion": "Ge 69%, Ca 17%"}, {"frequency_cm-1": 160, "symmetry": "Eu", "allowed_in": "infrared", "gruneisen_parameter": 2.2, "slope_cm-1_per_GPa": 4.1, "kinetic_energy_and_motion": "Ge 62%, Ca 29%"}, {"frequency_cm-1": 174, "symmetry": "Eg", "allowed_in": "Raman", "gruneisen_parameter": 1.62, "slope_cm-1_per_GPa": 3.3, "kinetic_energy_and_motion": "Ge 74%, Au 26%"}, {"frequency_cm-1": 247, "symmetry": "A1g", "allowed_in": "Raman", "gruneisen_parameter": 2.61, "slope_cm-1_per_GPa": 7.6, "kinetic_energy_and_motion": "Ge 100%; stretches Ge–Ge"}], "bulk_modulus_GPa": 85, "percent_change_of_axes_for_1_percent_of_volume": {"a": 0.42, "c": 0.16}}, "ground_state": {"method": "r²SCAN", "program": "dft", "energy_above_hull_meV_per_atom": 40, "magnetic_order": "none"}, "notes_on_the_results": {"notes": ["If it's really a metal, free electrons largely hide the infrared lines.", "The lowest frequency is too near zero to tell whether the crystal would distort, since for such a vibration a real one under 20 cm⁻¹ can't be told from an imaginary one.", "A separate calculation of its harmonic spectrum, by frozen waves, found no imaginary mode at its own wavevectors."]}, "run_times": {"this_property": ["r²SCAN relaxation in a fixed cell, 5 runs (5 atoms, 864 k-points): from 8 s to 29 s (both of those: 2 steps) on 4 vCPUs, summing to 63 s.", "r²SCAN DFPT Γ-point phonons with their ground state, 3 runs (5 atoms, 864 k-points): 1.8 to 4.2 min each on 16 vCPUs, summing to 8.5 min.", "Together these used 2.3 vCPU-hours."]}}